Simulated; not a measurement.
{"formula": "BaAu2Sn", "space_group": "R-3m", "property": "relaxed structure and formation energy", "method": {"name": "r²SCAN", "program": "dft", "known_error": "On alloys and other crystals with few anions or none in our tests, it missed measured formation enthalpies by 0.05 eV per atom and volumes by 1.5% on average. Its competing phases and elements may have used any of our builds. Put on one zero, their energies agreed within 0.13 meV per atom in nine of ten, but about one magnetic run in fifty ended in another state."}, "notes": ["A learned potential took the relaxation's first steps, and DFT finished it. No distortion of lower symmetry was looked for, except any that an order of spins or orbitals brings, so the crystal may be unstable against one.", "The values with spin–orbit coupling rest on a further run, with no atom moved. All the others leave it out.", "The hull is built from a list of measured and predicted phases of these elements, in the same method. Most of those were relaxed by a learned potential and then loosely by DFT, which in a few left the potential's cell as it was.", "In our tests the cohesive energies of 22 transition metals missed by 0.4 eV per atom on average, and a compound carries its elements' errors in proportion.", "The states at the Fermi level are averaged over about 0.1 eV.", "The formation energy is relative to bcc Ba, fcc Au and grey Sn.", "Our list of phases has no other structure of this formula, so none was compared.", "r²SCAN puts grey tin, the reference for Sn, about 0.1 eV per atom too far below white tin, the metal (against the real difference in Mehl et al., arXiv:2010.07168). So a metal's formation energy can be about 0.1 eV too high for each Sn atom, as our fit to measured intermetallics also finds, with a wide scatter. That changes its energy above the hull only where elemental Sn is a competing phase."], "structure": {"cell": {"a": 4.765, "c": 17.041}, "sites": [["Ba", "3a", 0, 0, 0], ["Au", "6c", 0, 0, 0.2087], ["Sn", "3b", 0, 0, 0.5]], "relaxed_in": "r²SCAN", "before_relaxation": {"source": "a calculated one from the Alexandria database", "space_group": "R-3m", "cell": {"a": 4.821, "c": 17.113}, "sites": [["Ba", "3a", 0, 0, 0], ["Au", "6c", 0, 0, 0.2106], ["Sn", "3b", 0, 0, 0.5]]}}, "values": {"formation_energy_eV_per_atom": -0.613, "energy_above_hull_meV_per_atom": 94, "cohesive_energy_eV_per_atom": 3.65, "band_gap_eV": 0.0, "states_at_fermi_level_per_eV_per_atom": 0.35, "unenhanced_sommerfeld_coefficient_mJ_per_K2_per_mol_of_atoms": 0.83, "density_g_per_cm3": 9.66, "volume_Å3_per_atom": 27.92, "magnetic_order": "none", "formation_energy_with_spin_orbit_eV_per_atom": -0.604, "band_gap_with_spin_orbit_eV": 0.0, "states_at_fermi_level_with_spin_orbit_per_eV_per_atom": 0.37, "dimensions_of_bonding": 3, "is_polar": false, "nearest_neighbours_Å": {"Au–Sn": 2.84, "Ba–Au": 3.48}, "neighbours": {"Ba": "8 Au (6 at 3.48 and 2 at 3.56 Å) and 6 Sn at 3.95 Å", "Au": "3 Sn at 2.84 Å, 3 Au at 3.10 Å and 4 Ba (3 at 3.48 and 1 at 3.56 Å)", "Sn": "6 Au at 2.84 Å and 6 Ba at 3.95 Å [distorted icosahedron]"}, "lowest_mixture_of_other_formulas": [{"formula": "BaAu2Sn2", "space_group": "P4/nmm", "share_of_atoms": 0.625, "formation_energy_eV_per_atom": -0.641}, {"formula": "BaAu2", "space_group": "P6/mmm", "share_of_atoms": 0.375, "formation_energy_eV_per_atom": -0.816, "structure_is_from": "the Materials Project"}], "energy_above_that_mixture_meV_per_atom": 94}, "notes_on_the_results": {"notes": ["No lower state came from starting with parallel spins."]}, "run_times": {"relaxation_and_ground_state": ["The learned potential PET-MAD, first guess at the structure, which DFT may not use (4 atoms): 9 s on 4 vCPUs (Intel Xeon).", "r²SCAN single point, 4 runs (4 atoms): from 7 s (320 k-points, light settings) to 10 s (320 k-points, spin-polarised, light settings) on 4 vCPUs (AMD EPYC), summing to 35 s.", "r²SCAN relaxation (4 atoms, 432 k-points, 5 steps): 17 s on 4 vCPUs (AMD EPYC).", "r²SCAN relaxation (4 atoms, 1,960 k-points, 5 steps): 17 s on 16 vCPUs (AMD EPYC).", "r²SCAN single point with band energies (4 atoms, 448 k-points, bands at 196 k-points): 23 s on 4 vCPUs (AMD EPYC).", "r²SCAN single point with density of states (4 atoms, 1,600 k-points): 30 s on 4 vCPUs (AMD EPYC).", "r²SCAN+SOC single point with density of states (4 atoms, 1,600 k-points): 33 s on 16 vCPUs (AMD EPYC).", "Together these used 21 vCPU-minutes."]}}